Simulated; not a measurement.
{"formula": "Ta12MoO33", "space_group": "C2", "property": "surface energy and band edges", "of": {"face": "(0 0 1)", "terminations": ["half a plane of O, with Ta at 0.53 Å, O at 1.07 Å, half a plane of O at 1.36 Å and Ta at 1.90 Å beneath it as cut", "half a plane of O, with half a plane of O at 1.26 Å and Mo at 1.46 Å beneath it as cut"]}, "method": {"name": "r²SCAN on a slab", "program": "dft"}, "notes": ["The cut isn't flat, but goes round some atoms.", "The cut breaks 14.0 Ta–O (2.14 to 2.31 Å) bonds per nm², for the two new faces together.", "The slab's two sides differ, so its energy and stress are their means, and any pair of numbers is in the order of the terminations.", "The slab is bare and stoichiometric. A learned potential (PET-OMat) chose its cut.", "The values leave out spin–orbit coupling.", "The remaining notes are on the crystal's structure and ground state.", "The gap in r²SCAN is typically 20 to 30% too narrow, by our tests."], "caution": "Some of these results are doubtful; see the notes after them.", "values": {"mean_surface_energy_J_per_m2": null, "ionisation_energy_eV": null, "electron_affinity_eV": null}, "structure": {"cell": {"a": 22.381, "b": 3.821, "c": 17.799, "beta": 123.43}, "sites": [["Ta", "4c", 0.035, 0.0015, 0.2862], ["Ta", "4c", 0.0831, 0, 0.6192], ["Ta", "4c", 0.1305, 0.504, 0.2322], ["Ta", "4c", 0.1337, 0.9953, 0.955], ["Ta", "4c", 0.2016, 0.0007, 0.5263], ["Ta", "4c", 0.2474, 0.4982, 0.1372], ["Mo", "2a", 0, 0.2481, 0], ["O", "2b", 0, -0.0002, 0.5], ["O", "4c", 0.0241, 0.0008, 0.6738], ["O", "4c", 0.0337, 0.5005, 0.0982], ["O", "4c", 0.049, -0.0001, 0.8442], ["O", "4c", 0.0504, 0.5015, 0.2696], ["O", "4c", 0.0719, 0.999, 0.0135], ["O", "4c", 0.0898, 0.5, 0.6311], ["O", "4c", 0.1058, 0.002, 0.2307], ["O", "4c", 0.1225, 0.0011, 0.4029], ["O", "4c", 0.1472, 0.0004, 0.5739], ["O", "4c", 0.1492, 0.4976, 0.9905], ["O", "4c", 0.1751, -0.0009, 0.7498], ["O", "4c", 0.1786, 0.4992, 0.1748], ["O", "4c", 0.1969, -0.0015, 0.9183], ["O", "4c", 0.2074, 0.501, 0.3491], ["O", "4c", 0.2218, 0.5008, 0.5189], ["O", "4c", 0.2233, -0.0019, 0.1013]], "relaxed_in": "r²SCAN", "starting_structure": "a calculated one from the Materials Project", "slab": {"atoms": 92, "thickness_A": 29.7, "surface_cell": {"a": 3.82, "b": 11.35, "gamma": 99.7}}}, "ground_state": {"method": "r²SCAN", "program": "dft", "energy_above_hull_meV_per_atom": 0, "magnetic_order": "none"}, "notes_on_the_results": {"notes": ["As cut, the slab has an electric field inside, from a polar cut or from charge that passes between its sides, and it wasn't relaxed. Another termination of this face needn't have one. Such a field tilts a slab's levels, and makes its energy depend on its thickness. So its figures are unreliable, and none is given as a value."], "on_the_method": {"known_error": "None applies, since it gives no value."}}, "run_times": {"this_property": ["The learned potential PET-OMat, first guess at the structure, which DFT may not use (46 atoms): 11 s on 4 vCPUs (Intel Xeon).", "The learned potential PET-OMat, screening and relaxations of candidate slabs, 8 runs: from 11 s (at most 128 atoms) to 13 min (at most 200 atoms, 7 faces) on 16 vCPUs, summing to 48 min.", "r²SCAN relaxation in a fixed cell (92 atoms, 5 k-points, cell with vacuum, 11 steps): 65 s on 16 vCPUs (AMD EPYC).", "r²SCAN single point, 3 runs: from 58 s (46 atoms, 28 k-points) to 3.3 min (92 atoms, 12 k-points, cell with vacuum) on 4 vCPUs, summing to 6.3 min.", "r²SCAN single point (46 atoms, 360 k-points): 11 s on one H100 GPU.", "r²SCAN single point (46 atoms, 390 k-points): 5.5 min on 16 vCPUs (AMD EPYC).", "r²SCAN relaxation in a fixed cell (138 atoms, 5 k-points, cell with vacuum, 11 steps): 2.4 min on 16 vCPUs (AMD EPYC).", "r²SCAN single point, 17 runs: from 19 s (46 atoms, 24 k-points) to 19 min (184 atoms, 30 k-points, cell with vacuum) on 16 vCPUs, summing to 68 min.", "r²SCAN single point, 2 runs (230 atoms, 20 k-points, cell with vacuum): 8.4 to 10 min each on 32 vCPUs (AMD EPYC).", "r²SCAN single point with band energies, 3 runs: from 15 s (46 atoms, 24 k-points, bands at 1 k-point) to 4.5 min (138 atoms, 12 k-points, bands at 15 k-points, cell with vacuum) on 16 vCPUs, summing to 5.2 min.", "HSE06 single point with band energies (46 atoms, 24 k-points, bands at 2 k-points): 83 s on 32 vCPUs (AMD EPYC).", "HSE06 single point (92 atoms, 4 k-points, cell with vacuum): 3.4 min on 16 vCPUs (AMD EPYC).", "Together these used 47 vCPU-hours and 11 s of an H100.", "These runs were for 7 cuts of its faces together."]}}